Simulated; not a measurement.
{"formula": "NaPuMo2O8", "space_group": "I-4", "property": "band gap", "method": {"name": "HSE06, without phonons or spin–orbit coupling", "program": "dft", "known_error": "We have no test on such magnets, and in our tests on four magnetic dioxides of actinides HSE06 missed the measured gap by 0.3 eV on average."}, "notes": ["The least direct gap is taken within one spin.", "HSE06's band edges were sought on its k-mesh, at points where the ground state's bands lie at or near their edges, and where its own levels pointed to a narrower gap. So a place that symmetry doesn't fix is usually taken from those bands, and is only rough.", "Spin–orbit coupling, which is left out, splits a partly filled f shell, and may change this gap markedly.", "Coordinates of k are in the reciprocal axes of the conventional cell.", "The remaining notes are on the crystal's structure and ground state.", "A partly filled 5f shell has several states in r²SCAN, and a calculation can end in one that is up to 0.1 eV per atom above the lowest, with another gap and another ranking of the magnetic orders.", "r²SCAN puts the filled 5f levels of plutonium too high and the empty ones too low, so the real gap may be much wider than r²SCAN's, as it was by 1.5 to 2 eV in our tests of three dioxides.", "r²SCAN can choose the wrong magnetic order, or give one to a crystal that really has none."], "caution": "The crystal's structure or ground state is in some doubt; see the notes after the results.", "values": {"band_gap_eV": 2.4, "gap_type": "indirect", "valence_top_at": "near k = (0.15, 0.39, 0)", "conduction_bottom_at": "zone-boundary point k = (0, 0, 1)", "least_direct_gap_eV": 2.47, "least_direct_gap_at": "Γ", "band_gap_with_spin_orbit_eV": null}, "structure": {"cell": {"a": 5.273, "c": 11.401}, "sites": [["Na", "2a", 0, 0, 0], ["Pu", "2c", 0, 0.5, 0.25], ["Mo", "2b", 0, 0, 0.5], ["Mo", "2d", 0, 0.5, 0.75], ["O", "8g", 0.1453, 0.238, 0.4122], ["O", "8g", 0.155, 0.7405, 0.8328]], "relaxed_in": "r²SCAN", "starting_structure": "a calculated one from the Open Quantum Materials Database"}, "ground_state": {"method": "r²SCAN", "program": "dft", "energy_above_hull_meV_per_atom": 0, "band_gap_eV": 0.74, "band_gap_with_spin_orbit_eV": 0.51, "magnetic_order": "ferromagnetic", "kind_of_order_is_decided_in_this_method": false}, "notes_on_the_results": {"notes": ["Both edges belong to the majority spin.", "HSE06 with spin–orbit coupling isn't set up here for magnets. The change that the coupling makes in r²SCAN would leave a gap of 2.17 eV, but what it does to this partly filled shell there needn't hold in HSE06.", "The remaining notes are on the crystal's structure and ground state.", "The ground state's moments on plutonium are the spins alone, without the orbital moments that spin–orbit coupling brings. The real moments on plutonium, and their order, may be quite different, or they may vanish.", "The magnetic order is undecided, since the lowest states are too close to rank with confidence.", "A distortion to a lower symmetry strains the crystal by up to 0.3% and shifts atoms by up to 0.03 Å, which is averaged out in the structure that is given.", "A run with spin–orbit coupling can settle in several states, so it was started both afresh and from the saved density of a run without the coupling. The start from the density gives the values with the coupling, since it ended 138 meV per Pu atom below the fresh start, which had no gap, or one under 0.05 eV. These starts can't rule out a still lower state. Each run that read the density was on the DFT code, and its time includes a repeat of the run that saved it."]}, "run_times": {"this_property": ["HSE06 single point with band energies, 2 runs (12 atoms, 45 k-points, bands at 8 k-points, spin-polarised): 4.2 to 4.3 min each on 16 vCPUs (AMD EPYC).", "PBEsol+U single point, 2 runs (12 atoms, 16 k-points, spin-polarised): 11 s each on 4 vCPUs (AMD EPYC).", "PBEsol+U search for the lowest filling of the orbitals (12 atoms, 16 k-points, spin-polarised, light settings): 25 s on 4 vCPUs (AMD EPYC).", "Together these used 2.3 vCPU-hours."]}}